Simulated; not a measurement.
{"formula": "RhPb", "space_group": "P6/mmm", "property": "relaxed structure and ground state", "method": {"name": "optB86b-vdW", "program": "VASP 6.6.1", "in_general": "The crystal is relaxed with density functional theory in VASP, a plane-wave PAW code, using optB86b-vdW, a nonlocal van der Waals functional, with spin. DFT starts from a learned potential's guess (PET-MAD or PET-OMat) where that lies near the starting structure, and from the starting structure too where the guess goes far. A few collinear magnetic orders are tried wherever a moment survives, and the relaxation keeps the starting symmetry unless such an order lowers it. All this is at 0 K, for perfectly ordered crystals, without zero-point energy, spin–orbit coupling or a Hubbard U. VASP gives the energies, forces and stresses, and our own optimiser moves the atoms and the cell, with the stress corrected for the finite cutoff."}, "values": {"volume_Å3_per_atom": 21.07, "density_g_per_cm3": 12.22, "formation_energy_eV_per_atom": -0.033, "band_gap_eV": 0.0, "magnetic_order": "none"}, "structure": {"cell": {"a": 5.707, "c": 4.483}, "sites": [["Rh", "3f", 0.5, 0, 0], ["Pb", "1a", 0, 0, 0], ["Pb", "2d", "1/3", "2/3", 0.5]], "relaxed_in": "optB86b-vdW", "starting_structure": "a measured one from the Crystallography Open Database", "before_relaxation": {"space_group": "P6/mmm", "cell": {"a": 5.678, "c": 4.428}, "sites": [["Rh", "3f", 0.5, 0, 0], ["Pb", "1a", 0, 0, 0], ["Pb", "2d", "1/3", "2/3", 0.5]]}}, "measured": ["Measured at an unlisted temperature: a = 5.678 Å and c = 4.428 Å (Zeitschrift für Metallkunde 63, 751, 1972; COD 1537877). The relaxed volume is 2.3% larger."], "notes_on_the_results": {"notes": ["Relaxed RhPb: space group P6/mmm, 6 atoms in the primitive cell, 21.07 Å³ per atom, 12.22 g/cm³", "Neighbours: Rh has 6 Pb (4 at 2.78 and 2 at 2.85 Å) and 4 Rh at 2.85 Å. Pb1 has 6 Rh at 2.85 Å. Pb2 has 6 Rh at 2.78 Å and 3 Pb at 3.30 Å.", "Formation energy: −0.033 eV per atom, from fcc Rh (space group Fm-3m) and fcc Pb (space group Fm-3m).", "Magnetism: no moments. No lower state came from starting with parallel spins.", "Band gap (optB86b-vdW): none, so it is a metal. The density of states at the Fermi level, averaged over about 0.1 eV, is 0.36 per eV per atom."]}, "run_times": {"this_calculation": ["VASP, optB86b-vdW single point, 4 runs (6 atoms): from 42 s (4×4×4 k-mesh, spin-polarised, light settings) to 70 s (252 k-points, spin-polarised, light settings) on 16 vCPUs (AMD EPYC), summing to 3.5 min.", "The learned potential PET-OMat, finite-difference Hessian to precondition DFT's relaxation, 2 runs (6 atoms): 7 to 11 s each on 4 vCPUs (AMD EPYC).", "VASP, optB86b-vdW relaxation, 2 runs (6 atoms, 3 steps): 2.1 min (189 k-points) and 2.6 min (441 k-points) on 16 vCPUs (AMD EPYC).", "VASP, optB86b-vdW single point with band energies (6 atoms, 441 k-points, bands at 96 k-points): 2.2 min on 16 vCPUs (AMD EPYC).", "Together these used 2.8 vCPU-hours."]}}